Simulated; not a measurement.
{"film": "amorphous La₂O₃", "guest": "Cu", "method": "Plane-wave PAW DFT in our DFT code, at Γ, in fixed periodic cells with one added atom of the guest. Many starts were proposed by a learned potential, and r²SCAN found every structure here, with a cutoff of 330 eV, coarse grids and a held total spin. Energies are single points at those structures, with a free spin and the program's search for lower electronic states, in r²SCAN, r²SCAN+rVV10 and PBEsol at 570 eV, and in HSE06 and DD-PBE0 at 510 eV. (The cutoffs are smooth, and the program's warnings quote their upper ends, 10% higher.) Another method may prefer another site, spin or path than r²SCAN's. DD-PBE0 is PBE0 with 1/ε∞ of exact exchange, here 0.24. A full shell with a wide gap was tested for a magnetic state only in r²SCAN. There is no spin–orbit coupling, and no thermal or zero-point term. A cell's highest filled and lowest empty Kohn–Sham levels are given where they lie at the guest, shifted for its images, which can put them outside the gap.", "cells": "The film is modelled by 6 periodic cells, with no surface, which were chosen from 9 for a low energy and a wide gap. First the learned potential PET-MAD-S 1.6 quenched them from the melt at a median rate of about 400 K/ps, with springs to keep hot anions from pairing. r²SCAN, in an earlier build of our DFT code, then aged each by keeping whichever of over 100 local disturbances lowered it, and r²SCAN+rVV10 relaxed it to zero stress. This record uses 2 of them. Cell 2 is left out, as its film partly crystallised during the searches.", "check_against_measurements": "We found no measured energy of solution or charge level to check these against. Ten ions' bonds in silica, two silicate glasses and As₂Se₃ were a mean of 3.7% from those in X-ray absorption, and mostly too long, which missed our mark of 3%. The measured ions have compensating charges nearby, which these lack, and six are in a glass of another composition.", "known_errors": "Cells scatter by a median 0.14 eV, and in 10 trials another seed's first search moved the stablest energy by a mean of 0.15 eV (each about 6% of a typical one), and at worst by 0.65 eV. In cells four times as large, 9 energies at charge +1 moved by a mean of 0.02 eV (about 1%), 16 at +2 by 0.10 eV (2%), and 10 at higher charges by 0.25 eV (5%), and at worst by 0.53 eV. About a tenth of charged sites have a potential that is centred away from the guest, and can be further off. VASP's r²SCAN, at the same structures, differed from 21 energies of solution by a mean of 0.04 eV (1.5%). A search twice as hard found a site over 0.1 eV lower for 16 of 81 charges, and ended that much higher for 3. Real films have rarer and deeper sites, and other defects, than a few small cells do, and their density may differ.", "film_alone": {"atoms_in_a_cell": {"La": 42, "O": 63}, "density_g_per_cm3": 6.2, "r²SCAN_permittivity_at_Γ_as_a_median_of_three_cells": {"static": 26.45, "optical": 4.24}, "gap_at_Γ_eV": {"r²SCAN": 3.77, "r²SCAN+rVV10": 3.68, "PBEsol": 3.3, "HSE06": 4.79, "DD-PBE0": 5.44}}, "definitions": "An energy of solution is that of moving one atom from its own crystal (fcc Cu, relaxed in each semilocal method on a dense mesh), or from the vacuum, to the lowest site found in a cell. Any electrons go to or from the middle of that method's gap. A real contact sets another Fermi level, and each eV higher adds the charge × 1 eV, so a negative energy needn't mean that the metal dissolves. A charge is the whole cell's, and needn't be the guest's oxidation state. Its images are corrected by Kumagai and Oba's scheme. Charges from −1 to +2 were tried. A learned potential relaxed over 100 starts in a cell, in its voids and its bonds, and at each charge r²SCAN relaxed the lowest few and some others. In cell 2 r²SCAN also started from low sites found there for Mg and Li. In cell 3 r²SCAN also started from low sites found there for Mo, Co and Ga. The guest replaces no atom, so a slow reaction with the film could end lower. A charge has values only if r²SCAN leaves no loose electron, hole or spin in the film in at least half of the cells, though the film's own bonds may take up or give a pair of electrons. A level under 0 or over the gap lies in a band. Two of the film's atoms count as bonded up to 0.33 Å over their covalent radii's sum, unless both are Si, Ge, B or P and they share two or more N, O or C neighbours. A bond is listed as broken or made only if their distance also changes by over 0.5 Å, and a metal's contacts with metals, Si or Ge aren't listed.", "stablest_charge_at_mid-gap": {"r²SCAN": "+1", "r²SCAN+rVV10": "+1", "PBEsol": "+1", "HSE06": "+1", "DD-PBE0": "+1"}, "its_mean_energy_of_solution_eV": {"from_its_crystal": {"r²SCAN": 0.23, "r²SCAN+rVV10": 0.09, "PBEsol": 0.26}, "from_the_free_atom": {"r²SCAN": -3.67, "r²SCAN+rVV10": -4.04, "PBEsol": -3.82, "HSE06": -3.12, "DD-PBE0": -3.15}}, "references'_moments_μB": {"the_free_atom": 1.0}, "mean_charge_levels_over_the_valence_edge_eV": {"r²SCAN": {"+2/+1": 0.71, "+1/−1": 2.91}, "r²SCAN+rVV10": {"+2/+1": 0.69, "+1/−1": 2.9}, "PBEsol": {"+2/+1": 0.33, "+1/−1": 2.61}, "HSE06": {"+2/+1": 1.43, "+1/−1": 3.63}, "DD-PBE0": {"+2/+1": 1.74, "+1/−1": 3.96}}, "methods_agree_on": {"the_stablest_charge": true, "the_sign_from_its_crystal": true, "the_sign_from_the_free_atom": true}, "by_charge": {"−1": {"mean_from_its_crystal_eV": {"r²SCAN": 2.29, "r²SCAN+rVV10": 2.21, "PBEsol": 2.17}, "mean_from_the_free_atom_eV": {"r²SCAN": -1.61, "r²SCAN+rVV10": -1.92, "PBEsol": -1.9, "HSE06": -0.65, "DD-PBE0": -0.67}, "r²SCAN_lowest_sites": {"cell 1": {"from_its_crystal_eV": 2.18, "charge_correction_in_that_eV": 0.02, "film's_bonds_changed": {"broken": {"La–O": 4}, "made": {"La–O": 3}}, "neighbours_Å": "O 1.99, O 2.17, La 3.06, La 3.24, La 3.43, La 3.72", "guest's_Bader_charge_e": -0.41, "cell's_moment_μB": 0, "highest_filled_level": {"over_the_film's_valence_edge_eV": 2.05, "share_on_the_guest": 0.46}, "atoms_within_3.6_Å_of_the_guest_xyz": "O -0.14 -1.98 0.17; O -2.11 0.29 0.43; La 1.88 0.44 2.38; La -1.61 2.67 -0.48; La 2.85 -0.85 -1.29; O 1.10 -1.31 -2.85; La -0.38 0.57 -3.36; O -1.94 -1.28 -2.66"}, "cell 3": {"from_its_crystal_eV": 2.4, "charge_correction_in_that_eV": 0.02, "film's_bonds_changed": {"broken": {"La–O": 4}, "made": {"La–O": 4}}, "neighbours_Å": "La 3.25, La 3.31, La 3.33, La 3.35, La 3.35", "guest's_Bader_charge_e": -0.6, "cell's_moment_μB": 0, "highest_filled_level": {"over_the_film's_valence_edge_eV": 0.78, "share_on_the_guest": 0.54}, "lowest_empty_level": {"over_the_film's_valence_edge_eV": 3.6, "share_on_the_guest": 0.32}, "atoms_within_3.6_Å_of_the_guest_xyz": "O -2.01 -0.85 -1.78; La 2.43 1.54 -1.51; La -0.81 0.31 3.20; La -0.04 -1.90 -2.74; La 0.25 -3.02 1.44; La 2.75 -0.58 1.83; O 1.58 -0.14 -3.00; O 0.38 -3.29 -0.87; O 0.83 -1.41 3.01; La -3.14 -1.44 0.27; O -2.85 0.15 1.98; O -1.77 3.02 -0.51"}}}, "+1": {"mean_from_its_crystal_eV": {"r²SCAN": 0.23, "r²SCAN+rVV10": 0.09, "PBEsol": 0.26}, "mean_from_the_free_atom_eV": {"r²SCAN": -3.67, "r²SCAN+rVV10": -4.04, "PBEsol": -3.82, "HSE06": -3.12, "DD-PBE0": -3.15}, "r²SCAN_lowest_sites": {"cell 1": {"from_its_crystal_eV": 0.05, "charge_correction_in_that_eV": 0.08, "film's_bonds_changed": "none", "neighbours_Å": "O 1.76, O 1.79, La 3.18, La 3.71", "guest's_Bader_charge_e": 0.48, "cell's_moment_μB": 0, "highest_filled_level": {"over_the_film's_valence_edge_eV": 0.08, "share_on_the_guest": 0.54}, "atoms_within_3.6_Å_of_the_guest_xyz": "O 1.58 -0.75 0.21; O -1.63 0.74 0.06; La -1.92 -2.43 0.74; La 2.39 0.73 2.11; La -2.04 1.20 2.33; O 0.19 0.55 3.30; La -1.20 3.11 -0.86; O -1.49 -1.17 -2.97; La 3.17 -0.34 -1.59"}, "cell 3": {"from_its_crystal_eV": 0.42, "charge_correction_in_that_eV": 0.05, "film's_bonds_changed": "none", "neighbours_Å": "O 1.82, O 1.82", "guest's_Bader_charge_e": 0.53, "cell's_moment_μB": 0, "highest_filled_level": {"over_the_film's_valence_edge_eV": 0.37, "share_on_the_guest": 0.62}, "atoms_within_3.6_Å_of_the_guest_xyz": "O -0.30 -1.70 0.57; O 0.82 1.56 -0.45; O 1.54 -0.01 2.45; La 2.21 -1.73 0.97; O -1.79 1.50 1.91; La 1.91 0.46 -2.32; La -1.57 -0.99 2.56; La -0.91 3.07 0.32; O -2.53 1.87 -1.12; O 3.33 -0.25 -0.46; La 2.88 1.80 1.08"}}}, "+2": {"mean_from_its_crystal_eV": {"r²SCAN": 1.41, "r²SCAN+rVV10": 1.24, "PBEsol": 1.57}, "mean_from_the_free_atom_eV": {"r²SCAN": -2.49, "r²SCAN+rVV10": -2.89, "PBEsol": -2.5, "HSE06": -2.16, "DD-PBE0": -2.18}, "r²SCAN_lowest_sites": {"cell 1": {"from_its_crystal_eV": 1.51, "charge_correction_in_that_eV": 0.28, "film's_bonds_changed": {"broken": {"La–O": 2}, "made": {"La–O": 1}}, "neighbours_Å": "O 1.80, O 1.84, O 1.90", "guest's_Bader_charge_e": 0.96, "cell's_moment_μB": 1.0, "guest's_Hirshfeld_moment_μB": 0.57, "lowest_empty_level": {"over_the_film's_valence_edge_eV": 0.86, "share_on_the_guest": 0.55}, "atoms_within_3.6_Å_of_the_guest_xyz": "O 1.30 -1.08 0.62; O -1.77 0.37 0.35; O 0.80 1.20 -1.24; La -1.40 2.79 -0.58; La 2.97 -0.81 -1.18; La 2.18 0.38 2.50; La -0.25 0.39 -3.32; O 1.30 -1.39 -2.78; O -1.70 -1.41 -2.63; La -2.24 0.93 2.61; La -2.12 -2.68 1.09"}, "cell 3": {"from_its_crystal_eV": 1.31, "charge_correction_in_that_eV": 0.2, "film's_bonds_changed": {"broken": {"La–O": 1}}, "neighbours_Å": "O 1.86, O 1.88, O 1.92", "guest's_Bader_charge_e": 0.99, "cell's_moment_μB": 1.0, "guest's_Hirshfeld_moment_μB": 0.58, "lowest_empty_level": {"over_the_film's_valence_edge_eV": 1.1, "share_on_the_guest": 0.56}, "atoms_within_3.6_Å_of_the_guest_xyz": "O 0.44 -1.64 0.75; O -1.31 1.20 -0.63; O 1.52 1.16 0.00; O -0.97 1.45 2.30; La -0.04 3.00 0.72; La -0.72 -1.04 2.92; La 2.71 0.38 -1.96; O -2.75 -1.13 1.68; La -3.21 1.06 0.95; La -2.29 0.20 -2.67; La 2.84 -1.70 1.26; O -1.89 -2.11 -2.16"}}}}, "charges_with_no_value": {"0": "In r²SCAN an electron lies in the film, away from the guest, in most or all of the cells."}, "run_times": ["the guest's starting places, by geometry alone, 2 runs: 8 to 9 s each on 4 vCPUs (AMD EPYC).", "relaxations with a learned potential, and not DFT, 16 runs (106 atoms): 4 to 17 s each on one shared H100.", "relaxations at each charge, in r²SCAN at the searches' cutoff, in our DFT code, 2 runs (106 atoms): 122 to 164 s each on one H200.", "single points in r²SCAN, then r²SCAN+rVV10, then PBEsol, with the search for lower states, in our DFT code, 8 runs (105 to 106 atoms): 85 to 454 s each on 8 vCPUs (AMD EPYC).", "single points in HSE06, then DD-PBE0, with the search for lower states, in our DFT code, 8 runs (105 to 106 atoms): 14 to 42 s each on one H200.", "relaxations of the film with the guest taken out, in r²SCAN at the searches' cutoff, in our DFT code, 2 runs (105 atoms): 659 to 945 s each on 4 vCPUs (AMD EPYC).", "single points in r²SCAN, with the search for lower states, in our DFT code (105 atoms): 87 s on 8 vCPUs (AMD EPYC).", "relaxations at each charge, in r²SCAN at the searches' cutoff, in our DFT code, 3 runs (106 atoms): 586 to 1,005 s each on 4 vCPUs (AMD EPYC, AMD EPYC 9755).", "the free atom in r²SCAN, in our DFT code (1 atoms): 21 s on 8 vCPUs (AMD EPYC).", "the free atom in r²SCAN+rVV10, in our DFT code (1 atoms): 31 s on 8 vCPUs (AMD EPYC).", "the free atom in PBEsol, in our DFT code (1 atoms): 10 s on 8 vCPUs (AMD EPYC).", "the free atom in HSE06, in our DFT code (1 atoms): 35 s on 8 vCPUs (AMD EPYC).", "the free atom in DD-PBE0, in our DFT code (1 atoms): 29 s on 8 vCPUs (AMD EPYC).", "the guest's own crystal, relaxed in r²SCAN, in our DFT code (1 atoms): 8 s on 8 vCPUs (AMD EPYC).", "the guest's own crystal, relaxed in r²SCAN+rVV10, in our DFT code (1 atoms): 10 s on 8 vCPUs (AMD EPYC).", "the guest's own crystal, relaxed in PBEsol, in our DFT code (1 atoms): 7 s on 8 vCPUs (AMD EPYC)."]}